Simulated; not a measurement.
{"formula": "C22H4F8O2", "space_group": "P-1", "property": "band gap under pressure", "method": {"name": "r²SCAN+rVV10, from cells of slightly less and more volume with the shape and atoms relaxed, at 0 K", "program": "dft", "known_error": "In our tests of r²SCAN on nine mostly stiff crystals without moments, the gap's dE/d ln V was on average 1.0 eV from the measured one and its dE/dP 7 meV per GPa, though a soft crystal's error per GPa can be many times that."}, "notes": ["Its molecules, chains or layers are only weakly bound to one another, so the modulus, and any slope per GPa, is rough."], "caution": "Some of these results are doubtful; see the notes after them.", "structure": {"cell": {"a": 4.833, "b": 5.411, "c": 14.442, "alpha": 91.93, "beta": 92.01, "gamma": 101.18}, "sites": [["C", "2i", 0.0557, 0.0769, 0.2888], ["C", "2i", 0.0696, 0.1483, 0.8902], ["C", "2i", 0.1208, 0.7692, 0.1677], ["C", "2i", 0.1197, 0.1846, 0.379], ["C", "2i", 0.1362, 0.8416, 0.7728], ["C", "2i", 0.1861, 0.8743, 0.2581], ["C", "2i", 0.1982, 0.9496, 0.8601], ["C", "2i", 0.3064, 0.0949, 0.4373], ["C", "2i", 0.3657, 0.2097, 0.5321], ["C", "2i", 0.3735, 0.7853, 0.3191], ["C", "2i", 0.4337, 0.8922, 0.4072], ["H", "2i", 0.0209, 0.3369, 0.4034], ["H", "2i", 0.4738, 0.632, 0.2975], ["O", "2i", 0.2524, 0.3802, 0.5599], ["F", "2i", 0.1352, 0.2513, 0.9747], ["F", "2i", 0.2457, 0.5837, 0.1373], ["F", "2i", 0.2643, 0.6549, 0.7465], ["F", "2i", 0.379, 0.8684, 0.9173]], "relaxed_in": "r²SCAN+rVV10", "starting_structure": "a measured one from the Crystallography Open Database"}, "values": {"gap_slope_with_pressure_meV_per_GPa": -106, "gap_slope_with_log_volume_eV": 1.7, "least_direct_gap_slope_with_log_volume_eV": 1.48, "hydrostatic_bulk_modulus_GPa": 16.0}, "ground_state": {"method": "r²SCAN+rVV10", "program": "dft", "energy_above_hull_meV_per_atom": 296, "band_gap_eV": 1.88, "magnetic_order": "none"}, "notes_on_the_results": {"notes": ["With 2% less and more volume (steps of 0.02 in ln V), and the shape and atoms relaxed, the pressure changes by +0.35 and −0.29 GPa, which is a bulk modulus of 16.0 GPa. Each 1% of volume changes a by 0.11%, b by 0.66% and c by 0.19%, and the angles too.", "The r²SCAN+rVV10 gap changes by −33 meV when squeezed and by +35 meV when stretched, so dE/d ln V is 1.70 eV and dE/dP is −106.2 meV per GPa.", "The least direct gap changes by −31 meV when squeezed and by +29 meV when stretched, so its dE/d ln V is 1.48 eV and its dE/dP is −92.6 meV per GPa.", "Its elastic constants didn't settle whether the structure is mechanically stable, and these results are for it with its symmetry kept.", "The remaining notes are on the crystal's structure and ground state.", "Its volume ends 7% smaller than in the measured structure from which it began. The calculation leaves out thermal and zero-point expansion.", "In our tests on crystals of molecules, so narrow a gap in r²SCAN+rVV10 was typically 25 to 40% narrower than HSE06's, which may itself be too narrow."]}, "run_times": {"this_property": ["r²SCAN+rVV10 relaxation in a fixed cell, 11 runs (36 atoms, 112 k-points): from 26 s (4 steps) to 93 s (6 steps) on 16 vCPUs, summing to 9.6 min.", "r²SCAN+rVV10 single point with band energies, 3 runs (36 atoms): from 7 s (30 k-points, bands at 57 k-points) to 23 s (32 k-points, bands at 69 k-points) on 16 vCPUs, summing to 42 s.", "Together these used 2.7 vCPU-hours."]}}